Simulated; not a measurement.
{"formula": "HoAuSn", "space_group": "P6_3mc", "property": "electric field gradients and quadrupole couplings", "method": {"name": "r²SCAN", "program": "our DFT code", "known_error": "These runs use's own PAW data, which differ from the ground state's."}, "notes": ["The gradients are for atoms at rest. Vzz is the tensor's principal value of largest size. A coupling is the size of eQVzz/h, for the isotope's tabulated quadrupole moment Q (Stone, IAEA, INDC(NDS)-0833, 2021).", "Spin–orbit coupling is left out, which can move the gradients at and beside Au and Sn. In our tests it moved some heavy elements' by next to nothing, and Bi's in Bi₂Se₃ by over half.", "In our tests on five metals of lanthanides with 4f in the core, each relaxed in both codes, our DFT code's and VASP's gradients at atoms other than the lanthanide and Pt differed by up to a quarter, and small ones and their asymmetries by more.", "Any hyperfine field from the 4f moments of Ho is left out.", "The remaining notes are on the crystal's structure and ground state.", "A real form can lie above another if it is made at high pressure or temperature. DFT can also misrank two forms, as r²SCAN puts rutile above anatase, and hcp Co above bcc.", "Ho is calculated as trivalent, with its 4f electrons held in the core, so their moment and levels are left out. Its PAW file is pslibrary's, regenerated with an added f projector that was set by agreement with VASP.", "The ground state's values with spin–orbit coupling are our DFT code's without it, plus the changes that VASP finds in r²SCAN, since our DFT code can't add it with our PAW files that hold 4f electrons in the core."], "caution": "Some of these results are doubtful; see the notes after them.", "structure": {"cell": {"a": 4.649, "c": 7.432}, "sites": [["Ho", "2a", 0, 0, 0], ["Au", "2b", "1/3", "2/3", 0.1664], ["Sn", "2b", "1/3", "2/3", 0.7733]], "relaxed_in": "r²SCAN", "starting_structure": "a calculated one from the Materials Project"}, "values": {"sites": {"Ho": {"Vzz_1e21_V_per_m2": null}, "Au": {"Vzz_1e21_V_per_m2": 3.08, "asymmetry": 0.0, "Vzz_axis": "along c (towards a neighbouring Sn)", "isotope": "197Au", "quadrupole_coupling_size_MHz": 40.7, "highest_NQR_line_MHz": 20.4}, "Sn": {"Vzz_1e21_V_per_m2": 9.28, "asymmetry": 0.0}}}, "ground_state": {"method": "r²SCAN", "program": "our DFT code", "energy_above_hull_meV_per_atom": 64, "magnetic_order_without_4f_moments": "none"}, "notes_on_the_results": {"notes": ["In 10²¹ V/m², Vzz comes out as +0.89 (asymmetry 0.00) at Ho. That isn't given as a value, since the 4f electrons are frozen as a round shell, which leaves out their own gradient.", "By Löwdin's projections in our DFT code, Au's d orbitals hold 9.57 electrons, and dxy + dx²−y² − (dxz + dyz)/2 − dz² is −0.06, with z along the axis of Vzz. These counts move charge from anions to cations, so they compare only between sites with like neighbours, and to about 0.03 electron. A positive imbalance makes Vzz more positive, but uneven p orbitals, which aren't counted, often outweigh it.", "The gradient at Au is less sure than the known error says. Those of linear gold(I) were 11 to 38% too small, and those of square-planar gold(III) up to 1.9 mm/s off, most of all where the measured one is near zero.", "At Sn, a coarser mesh of k-points may change the gradient by up to a quarter, or by 0.04 × 10²¹ V/m² where it is small.", "The remaining notes are on the crystal's structure and ground state.", "The crystal lies 64 meV per atom above another structure of this formula, a measured one (COD 1510180) in space group F-43m."]}, "run_times": {"this_property": ["Our DFT code, r²SCAN single point with electric field gradients (6 atoms, 3,300 k-points): 83 s on 4 vCPUs (Intel Xeon).", "Our DFT code, r²SCAN single point with electric field gradients on a coarser k-mesh as a check (6 atoms, 1,764 k-points): 57 s on 4 vCPUs (Intel Xeon).", "Our DFT code, r²SCAN single point (6 atoms, 847 k-points): 22 s on 4 vCPUs (AMD EPYC).", "Together these used 11 vCPU-minutes."]}}